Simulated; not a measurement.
{"material": "rutile TiO₂, as a (001) film strained 50% of the way to the lattice of SnO₂", "wanted": "its permittivity, soft modes and gap, as a capacitor's dielectric", "series": ["rutile TiO₂, as a (hkl) film strained 50% of the way to the lattice of SnO₂: the film's plane changes", "rutile TiO₂, as a (001) film strained 50% of the way to the lattice of an electrode: the electrode changes", "rutile TiO₂, as a (001) film strained towards the lattice of SnO₂: the share of the misfit changes"], "method": "Plane-wave PAW DFT in VASP 6.6.1 (a patched build, r10), at 0 K and without spin, in a neutral periodic cell, Ti₈O₁₆. It has a cutoff of 600 eV, mostly the GW potentials, a correction for Pulay stress, and 16 k-points, moved a quarter of a step off Γ. The learned potential PET-MAD searched for distortions from 33 shaken starts, and PBEsol relaxed its lowest 2 minima and went on from the lowest. Each functional relaxed the atoms and the lattice itself, and went on downhill wherever a vibration at Γ was unstable, alone or with a strain, whose stiffness was taken from the learned potential. So only distortions with this cell's period were tried. The film is a bulk cell with no surfaces, which can stretch and shear out of its plane. Its strain is counted from the stress-free cell's lattice in the same functional, made tetragonal at its own volume, and is positive in tension. The electrode gives only its lattice, which is relaxed in that functional without spin. The misfit is between the two crystals' lattices, each averaged to its ideal phase's symmetry. Force constants are by central differences: along all 69 directions in PBEsol, and along the soft and polar ones (14 in r²SCAN+rVV10 and 16 in the LDA) in the others, with PBEsol's between the rest. Optical permittivities and Born charges are by perturbation theory, which VASP doesn't have for meta-GGAs. So each permittivity that is labelled r²SCAN+rVV10 has that functional's structure and forces, but PBEsol's optical part and Born charges on that structure. For fields of 1 MV/cm, the atoms are relaxed at fixed strain under the field's forces on their zero-field Born charges, with the symmetry that the field leaves. Gaps are on a finer mesh through Γ. A hybrid's is for the r²SCAN+rVV10 structure, as PBEsol's gap there plus the hybrid's change from it on a coarse mesh. The dielectric-dependent hybrid is PBE0 with its share of exact exchange set to 1 over PBEsol's mean optical permittivity there.", "definitions": "Permittivities are relative and at fixed strain, for one domain with classical ions at 0 K, and have no part from moving walls, hopping defects or carriers. a, b and c are the conventional axes of the ideal rutile structure, as this cell deforms them. Where it shears them, values along a, b and c are along the three perpendicular directions that lie nearest to them. A mean is a third of the trace. A numerical range is for every force constant being 0.1 eV/Å² stiffer or softer, and a permittivity is given as over a value where a direction that carries a dipole is too flat to resolve. The permittivity between two fields is the change in electric displacement over the change in field, each applied to the relaxed cell. An axis's soft mode is the lowest transverse vibration that gives at least a tenth of the ions' permittivity along it, or else the one that gives most. Where several give about a tenth, a slight change in the forces can change which that is. Even with no strain, a film's plane can split equal vibrations, and so their share. A negative frequency is an imaginary one. A polar distortion is one that allows a polarisation which the ions on their ideal sites wouldn't, and may be only a dopant's off-centring. Shifts are from the nearest ideal sites, less the anions' mean shift. Their polarisation has no part from the electrons, and includes that of the atoms that move around a dopant or vacancy, which isn't ferroelectricity. Space groups hold within 0.012 Å, and coordinations are Hoppe's effective ones. A cell's framework is the bonds of the cations on Ti's sites, up to 1.3 times each one's mean length. The cell counts as its phase while it keeps most of the ideal framework's bonds, gains few others, and keeps roughly its shape, so it may be tilted, distorted, or rebuilt around a dopant.", "known_errors": ["Against measurements, where the first method is judged by marks that were set beforehand. In these checks alone, a cell with any polar distortion counts as having a 1/ε of 0, since none of the measured crystals is ferroelectric.", "1/ε of rutile, anatase, SnO₂ and GeO₂ at room temperature, in r²SCAN+rVV10, PBEsol and the LDA: 7 values are off by a mean 27%, 31% and 21%, or with signs −23%, −31% and −19% (mark 20%). That misses.", "1/ε of rutile, titanates and BaZrO₃ under 50 K, in r²SCAN+rVV10, PBEsol and the LDA: 6 values are off by a mean 32%, 49% and 31%, or with signs −27%, −49% and −2.7% (mark 20%). That misses.", "1/ε between undoped oxides or their axes, in r²SCAN+rVV10, PBEsol and the LDA: 20 changes are off by 23%, 24% and 26% of their mean size (mark 50%); the sign is right in 20, 20 and 20 of 20 (mark 80%). That passes. Scored again afterwards, with each polar cell's own permittivity: 20 changes are off by 24%, 26% and 26% of their mean size; the sign is right in 20, 19 and 20 of 20.", "Anatase's soft mode under strain, with no measurement on strained rutile, in r²SCAN+rVV10, PBEsol and the LDA: 3 changes are off by 113%, 121% and 62% of their mean size (mark 50%); the sign is right in 3, 3 and 3 of 3 (mark 100%). That misses.", "SrTiO₃'s permittivity between ±1 MV/cm at room temperature, from a fit that is probably extrapolated, and which of two directions in rutile a field lowers more, in r²SCAN+rVV10, PBEsol and the LDA: 1 value is off by 39%, 54% and 17%, or with signs 39%, 54% and 17% (mark 30%); the sign is right in 1, 1 and 1 of 1 (mark 100%). That misses.", "Undoped oxides' soft modes at room temperature, in r²SCAN+rVV10, PBEsol and the LDA: 11 values are off by a mean 17%, 27% and 15%, or with signs −14%, −27% and −9% (mark 15%). That misses.", "Lattice constants from rutile to RuO₂, IrO₂ and SnO₂, in r²SCAN+rVV10, PBEsol and the LDA: 6 changes are off by 10%, 17% and 16% of their mean size (mark 20%); the sign is right in 6, 6 and 6 of 6 (mark 100%). That passes.", "Undoped oxides' lattice constants at room temperature, in r²SCAN+rVV10, PBEsol and the LDA: 12 values are off by a mean 0.2%, 0.3% and 1.2%, or with signs −0.2%, −0.3% and −1.2% (mark 0.5%). That passes.", "Undoped oxides' optical permittivity, which for the first method is PBEsol's on its structure, in r²SCAN+rVV10, PBEsol and the LDA: 7 values are off by a mean 15%, 16% and 15%, or with signs 15%, 16% and 15% (mark 10%). That misses.", "Undoped oxides' gaps, mostly optical ones, in HSE06, the dielectric-dependent hybrid, r²SCAN+rVV10, PBEsol and the LDA: 18 values are off by a mean 8%, 6%, 29%, 42% and 40%, or with signs −2.6%, 3.0%, −29%, −42% and −40% (mark 10%); 11 changes are off by 38%, 20%, 38%, 48% and 43% of their mean size (mark 50%); the sign is right in 10, 11, 10, 9 and 10 of 11 (mark 80%). That passes.", "Undoped rutile TiO₂ is much too soft here. Its permittivity in r²SCAN+rVV10 is about 270 along a and 440 along c, against a measured 90 and 167 at room temperature, and 115 and 251 at 4 K (Samara and Peercy). So it probably turns polar too readily with strain or dopants. In PBEsol even the stress-free crystal distorts, by its vibration at (½, ½, ¼), which the real one doesn't.", "A ferroelectric cell's permittivity is that of one frozen domain. So a dopant or strain that makes it more polar can lower it here, and yet raise it at room temperature, by bringing the Curie point nearer. No such permittivity has a check against measurements.", "A finer k-mesh moved a soft mode's force constant by up to 0.1 eV/Å² in rutile, anatase and SrTiO₃, which is about 3% of a permittivity of 100, and 30% of one of 1,000. Equivalent axes can differ by as much. Four cases were repeated whole on finer meshes, which moved their gaps by under 1%.", "In the first 63 repeats in Quantum ESPRESSO, with other potentials, PBEsol's 1/ε differed by a median 3%. Soft crystals differed more: KTaO₃'s permittivity was about 330 here and 2,500 there, and BaO's 109 and 75.", "The learned potential slightly favours polar forms. Of the first 135 cells that were searched again from another seed, two ended lower, by 1 and 4 meV per formula unit. "], "doubts": ["Some of these results are doubtful; see the notes after them."], "static_permittivity_normal_to_the_film": {"r²SCAN+rVV10": 304, "PBEsol": 335, "LDA": 411}, "static_permittivity_along_a_b_c": {"r²SCAN+rVV10": [164, 164, 304], "PBEsol": [136, 136, 335], "LDA": [197, 197, 411]}, "mean_static_permittivity": {"r²SCAN+rVV10": 211, "PBEsol": 202, "LDA": 268}, "optical_permittivity_along_a_b_c": {"PBEsol on the r²SCAN+rVV10 structure": [6.94, 6.94, 8.7], "PBEsol": [6.75, 6.75, 8.56], "LDA": [7.08, 7.08, 8.86]}, "normal to the film": {"static_permittivity's_numerical_range": {"r²SCAN+rVV10": [286, 325], "PBEsol": [311, 375], "LDA": [380, 446]}, "permittivity_between_fields_of_±1_MV_per_cm": {"r²SCAN+rVV10": 411, "PBEsol": 520, "LDA": 389}, "polarisation_gained_in_each_field_uC_per_cm2": {"r²SCAN+rVV10": [36.28, 36.28], "PBEsol": [46.24, 46.24], "LDA": [34.33, 34.33]}, "energy_stored_in_each_field_J_per_cm3": {"r²SCAN+rVV10": [19.9, 19.9], "PBEsol": [23.31, 23.31], "LDA": [14.16, 14.16]}}, "soft_mode_along_a_b_c_per_cm": {"r²SCAN+rVV10": [105, 105, 121], "PBEsol": [108, 108, 109], "LDA": [107, 107, 108]}, "its_share_of_the_ions'_permittivity": {"r²SCAN+rVV10": [0.35, 0.35, 0.98], "PBEsol": [0.43, 0.43, 0.33], "LDA": [0.3, 0.3, 0.99]}, "the_cell's_lowest_and_highest_optical_vibration_per_cm": {"PBEsol": [25, 773]}, "gap_eV": {"r²SCAN+rVV10": 2.28, "PBEsol": 1.97, "LDA": 1.9, "HSE06": 3.46, "dielectric-dependent hybrid": 3.12}, "dielectric-dependent_hybrid's_share_of_exact_exchange": 0.133, "space_group": {"r²SCAN+rVV10": "I-4", "PBEsol": "I-4", "LDA": "I-4"}, "a_b_c_A": {"r²SCAN+rVV10": [4.665, 4.665, 2.923], "PBEsol": [4.681, 4.681, 2.912], "LDA": [4.638, 4.638, 2.887]}, "angles_deg": {"r²SCAN+rVV10": [90.0, 90.0, 90.0], "PBEsol": [90.0, 90.0, 90.0], "LDA": [90.0, 90.0, 90.0]}, "volume_per_formula_unit_A3": {"r²SCAN+rVV10": 31.82, "PBEsol": 31.9, "LDA": 31.06}, "mean_polar_shift_of_Ti_along_a_b_c_A": {"r²SCAN+rVV10": [0.0, 0.0, 0.0], "PBEsol": [0.0, 0.0, 0.0], "LDA": [0.0, 0.0, 0.0]}, "as_a_film": {"normal_along_a_b_c": [0.0, 0.0, 1.0], "electrode's_a_A": {"r²SCAN+rVV10": [4.747], "PBEsol": [4.769], "LDA": [4.724]}, "strain_of_a_that_sets_the_plane_percent": {"r²SCAN+rVV10": [1.78], "PBEsol": [1.91], "LDA": [1.9]}, "mean_stress_in_the_plane_GPa": {"r²SCAN+rVV10": 5.8, "PBEsol": 5.4, "LDA": 6.7}, "energy_over_the_stress-free_cell_meV_per_formula_unit": {"r²SCAN+rVV10": 21.8, "PBEsol": 21.5, "LDA": 26.1}}, "what_explains_them_in_r²SCAN+rVV10": {"by_element": {"Ti": {"mean_bond_A": 1.957, "shortest_bond_A": 1.891, "coordination": 5.8, "largest_shift_A": 0.1, "mean_PBEsol_born_charge_along_a_b_c_e": [5.86, 5.86, 7.6]}, "O": {"largest_shift_A": 0.0, "mean_PBEsol_born_charge_along_a_b_c_e": [-2.93, -2.93, -3.8]}}, "framework's_bonds": {"ideal": 48, "lost": 0, "new": 0}, "valence_edge": {"over_the_mean_potential_at_the_oxygen_cores_eV": 122.7, "elements'_shares": {"O": 0.95, "Ti": 0.05}}, "conduction_edge": {"over_the_mean_potential_at_the_oxygen_cores_eV": 124.98, "elements'_shares": {"Ti": 0.96}}}, "changes": {"from": "rutile TiO₂, as a (001) film at 0% biaxial strain", "1000 over the static permittivity normal to the film": {"r²SCAN+rVV10": 1.0, "PBEsol": 1.9, "LDA": -0.6, "methods_agree_on_the_sign": "no"}, "1000 over the mean static permittivity": {"r²SCAN+rVV10": 1.6, "PBEsol": 2.9, "LDA": -0.4, "methods_agree_on_the_sign": "no"}, "the permittivity between fields of ±1 MV/cm normal to the film": {"r²SCAN+rVV10": 107.0, "PBEsol": 105.0, "LDA": 117.0, "methods_agree_on_the_sign": "yes"}, "the gap, in eV": {"r²SCAN+rVV10": 0.07, "PBEsol": 0.1, "LDA": 0.06, "HSE06": 0.06, "dielectric-dependent hybrid": 0.12, "methods_agree_on_the_sign": "yes"}}, "r²SCAN+rVV10_structure": {"cell_A": [[4.665, 4.665, 0.0], [4.665, -4.665, 0.0], [-4.665, 0.0, -5.847]], "fractional_positions": {"Ti": "0.3706 0.8600 0.7503; 0.1116 0.6324 0.2497; 0.8797 0.3903 0.7503; 0.2650 0.2453 0.4997; 0.6381 0.1173 0.2497; 0.0077 0.0134 0.0003; 0.7347 0.7544 0.4997; 0.4926 0.4869 0.0003", "O": "0.3749 0.1804 0.7497; 0.3749 0.5692 0.7498; 0.0558 0.7501 0.5003; 0.4443 0.7501 0.5002; 0.1256 0.3199 0.2505; 0.1251 0.9305 0.2500; 0.1945 0.5000 0.0000; 0.8747 0.0692 0.7497; 0.8750 0.6807 0.7498; 0.5558 0.2500 0.5002; 0.9446 0.2503 0.5003; 0.6249 0.4306 0.2505; 0.3054 0.9999 0.0000; 0.6944 0.9994 0.9995; 0.6250 0.8196 0.2500; 0.8051 0.5001 0.9995"}}, "notes_on_the_results": {"doubts": ["In PBEsol a field of 1 MV/cm polarises it over 50% more than its static permittivity would, so it's probably driven into or near another form, and may not come back.", "In r²SCAN+rVV10 and the LDA a vibration is so flat that the space group, and the directions of any tilts or polarisation, aren't settled."]}, "run_times": ["a search with the learned potential PET-MAD, 3 runs (12 to 24 atoms): 35 to 146 s each on 16 vCPUs (AMD EPYC).", "PBEsol relaxation in VASP, 8 runs (12 to 24 atoms): 167 to 577 s each on 16 vCPUs (AMD EPYC, Intel Xeon).", "PBEsol forces on displaced atoms in VASP, 12 runs (24 atoms): 512 to 1,751 s each on 16 vCPUs (AMD EPYC, Intel Xeon).", "r²SCAN+rVV10 relaxation in VASP, 4 runs (12 to 24 atoms): 561 to 4,228 s each on 16 vCPUs (AMD EPYC).", "PBEsol permittivity and Born charges by perturbation theory in VASP, 3 runs (24 atoms): 1,207 to 1,276 s each on 16 vCPUs (AMD EPYC).", "r²SCAN+rVV10 forces on displaced atoms in VASP, 6 runs (24 atoms): 454 to 959 s each on 16 vCPUs (AMD EPYC, Intel Xeon).", "r²SCAN+rVV10 relaxation under constant forces in VASP, 3 runs (24 atoms): 1,214 to 1,609 s each on 16 vCPUs (AMD EPYC, Intel Xeon).", "r²SCAN+rVV10 levels on a fine mesh in VASP (24 atoms): 546 s on 16 vCPUs (AMD EPYC).", "PBEsol relaxation under constant forces in VASP, 2 runs (24 atoms): 189 to 1,284 s each on 16 vCPUs (AMD EPYC, Intel Xeon).", "PBEsol levels on a fine mesh in VASP, 3 runs (24 atoms): 203 to 335 s each on 16 vCPUs (AMD EPYC).", "LDA relaxation in VASP, 3 runs (12 to 24 atoms): 390 to 877 s each on 16 vCPUs (AMD EPYC, Intel Xeon).", "LDA forces on displaced atoms in VASP, 3 runs (24 atoms): 196 to 970 s each on 16 vCPUs (AMD EPYC, Intel Xeon).", "LDA permittivity and Born charges by perturbation theory in VASP (24 atoms): 1,114 s on 16 vCPUs (AMD EPYC).", "LDA relaxation under constant forces in VASP (24 atoms): 614 s on 16 vCPUs (AMD EPYC).", "LDA levels on a fine mesh in VASP (24 atoms): 346 s on 16 vCPUs (AMD EPYC).", "HSE06 single point in VASP, 2 runs (24 atoms): 422 to 667 s each on 32 vCPUs (AMD EPYC, Intel Xeon).", "dielectric-dependent hybrid single point in VASP (24 atoms): 523 s on 32 vCPUs (AMD EPYC)."]}